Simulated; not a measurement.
{"formula": "ScPd7", "space_group": "Fm-3m", "property": "plasma frequency and Fermi velocity", "method": {"name": "r²SCAN", "program": "The DFT code and BoltzTraP2 26.3.1", "known_error": "In our tests on 28 metals, its plasma frequencies missed the measured ones by 13% in the median and were mostly too high, most of all in the magnets Fe and FeSn, at 1.7 and 2.6 times the measured."}, "notes": ["BoltzTraP2 interpolated the bands from 364 irreducible k-points. The sums over the Fermi surface are at 300 K, without spin–orbit coupling. The plasma frequency is Drude's, unscreened. All electrons are taken to have one mean free path λ, which isn't calculated. Correlations that make electrons heavier are left out."], "structure": {"cell": {"a": 7.875}, "sites": [["Sc", "4a", 0, 0, 0], ["Pd", "4b", 0.5, 0.5, 0.5], ["Pd", "24d", 0, 0.25, 0.25]], "relaxed_in": "r²SCAN", "starting_structure": "a calculated one from the Open Quantum Materials Database"}, "values": {"plasma_frequency_eV": 4.71, "rms_fermi_velocity_1e5_m_per_s": 3.79, "resistivity_times_mean_free_path_1e-16_ohm_m2": 10.3}, "ground_state": {"method": "r²SCAN", "program": "dft", "energy_above_hull_meV_per_atom": 12, "magnetic_order": "none"}, "notes_on_the_results": {"notes": ["On their own k-mesh, these sums have 0.90 states per eV and atom at the Fermi level."]}, "run_times": {"this_property": ["r²SCAN single point with band energies, 3 runs (8 atoms, 7×7×7 k-mesh): from 8 s (bands at 35 k-points) to 15 s (bands at 165 k-points) on 4 vCPUs (AMD EPYC), summing to 34 s.", "r²SCAN single point with band energies, 4 runs (8 atoms, 7×7×7 k-mesh): from 10 s to 15 s (both of those: bands at 320 k-points) on 16 vCPUs (AMD EPYC), summing to 47 s.", "BoltzTraP2, band interpolation and Boltzmann transport, 4 runs (8 atoms, 15 bands): from 9 s (35 irreducible k-points) to 20 s (364 irreducible k-points) on 4 vCPUs (AMD EPYC), summing to 63 s.", "Together these used 19 vCPU-minutes."]}}